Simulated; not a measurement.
{"property": "core-level binding energies and their shifts (XPS)", "surface": "bare Al(111)", "species": "EtOH (ethanol), adsorbed whole. Its O is bonded to 1 Al of the surface.", "structure_from": "r²SCAN+rVV10 in our DFT code relaxed it, after a search with a learned potential. It's the lowest structure found in which the adsorbate stays whole, and its reactions, which may lead lower, weren't searched for. In that functional it lies at -0.62 eV from the clean slab and the free adsorbate.", "series": ["Core levels after adsorption of water and the alcohols, ROH, on bare Al(111), changing the group R", "Core levels after adsorption of ethyl compounds, EtX, on bare Al(111), changing the head group X", "Core levels after adsorption of EtOH on the close-packed faces of bare metals, changing the metal"], "slab": "The slab was cut from the bulk crystal, with 4 atomic layers. The lowest 2 are held at the bulk's places. Here its cell has 64 Al, 2 C, O and 6 H in all, on 1.10 nm², which makes 0.91 of the added species per nm².", "definition": "A binding energy is the energy that takes one electron out of that atom's core shell, with the other electrons relaxed and the nuclei held, as in the main line of an X-ray photoelectron spectrum (XPS). It counts from the Fermi level. For a shift from a gas, the clean face's work function is added. A shift is this line less the other, so that a positive one is a higher binding energy. Its initial-state part is the change in the depth of the shell's Kohn–Sham level without a hole, and its final-state part is the rest, which is negative where the hole is better screened. Satellites, multiplets and vibrations are left out.", "method": "Plane-wave PAW DFT in VASP 6.6.1, in r²SCAN, RPBE and PBEsol, all on that one structure, with a cutoff of 450 eV, real-space projectors, Gaussian smearing of 0.15 eV, a Γ-centred 3×3 mesh, and the Coulomb kernel cut off across the vacuum. The PAW files are Al_GW, C, O and H. Each energy is the difference of two self-consistent total energies, with and without the hole (ΔSCF). The hole is spherical and has no spin, and the rest of the core is frozen. The runs have no spin. The electron goes to the Fermi level. Our own classical correction, for a charge and its mirror image with the calculated dipole, takes out the repulsion of the hole's periodic images. Charges are Bader's, from critic2, and count the hole's own. They're only a rough guide to a shift, since a hole makes its atom's basin swell, and the border between two atoms of one element moves easily. So a species' gain of Bader electrons overstates what the hole draws from the slab, most of all where its atom is bonded to the surface. A bond here is a distance within about 0.4 Å of the sum of two covalent radii.", "scale": "The calculation gives only differences, so each functional is made to match one measured line of each element, which no shift depends on: O 1s at 539.9 eV in H2O gas (as given by Ozaki et al., 2016); C 1s at 290.84 eV in CH4 gas (as given by Wang and Chong, 2025); Al 2p3/2 at 72.7 eV from the Fermi level in aluminium (as given by Preobrajenski et al., 2021).", "known_errors": "Our lab check was on faces of metals, clean and with atoms or small molecules. r²SCAN missed 19 measured shifts of the substrate's own top atoms by 0.07 eV on average, or 20% of their mean size (RPBE by 0.06 eV and PBEsol by 0.06 eV), and by 0.1 at most, and had the right sign in 15 of the 15 of 0.2 eV or more. It missed 34 binding energies by 0.20 eV on average, or 0.05% (RPBE by 0.26 eV and PBEsol by 0.27 eV), and by 0.7 at most. In a change of those from one species or surface to another it missed by 0.29 eV, or 23% of the changes' mean size. That met our own marks. It had no case like this one, with such a species on this sort of substrate, so these values' errors may be larger. On the molecules by which we chose the PAW files, r²SCAN's shifts differed on average from those of all-electron PySCF, whose whole core relaxes, by 0.03 eV for O (2%; 8 molecules; 0.05 eV in the final-state part alone), 0.05 eV for C (1%; 10 molecules; 0.03 eV in the final-state part alone) and 0.15 eV for Al (6%; 6 molecules; 0.09 eV in the final-state part alone). In tests on Al, Cu or Ru, a line moved by 0.02 eV on average and 0.07 at most with the holes twice as far apart, at the same coverage (6 holes, in PBEsol); by 0.01 eV on average and 0.02 at most with a finer k-mesh (6 holes, in PBEsol); by 0.04 eV on average and 0.14 at most with a cutoff of 600 eV and exact projectors (6 holes, in r²SCAN). At the top of a tall species the holes' distance moved one by 0.11 eV. No thicker slab of a metal was tested. No shift of a surface species from a free molecule was checked against measurements, and such a one also has the error of the face's vacuum level. The lines are for this coverage, and include the field of the species in the other cells. In three PBEsol tests outside metals, a quarter of the coverage moved a line by 0.14 to 0.37 eV, or 14 to 27% of the species' change to the vacuum level. A line also depends on its structure: bonds 0.02 Å shorter moved one molecule's Hf 4f by 0.22 eV.", "substrate": {"about": "Its own lines are of a hole in a supercell of 64 atoms of the bulk crystal, at the slab's calculated lattice. The scales' crystals have lattices of their own, so even a pure metal's line can differ a little from the one that sets its scale.", "binding_energy_eV": {"Al 2p3/2": {"r²SCAN": 72.65, "RPBE": 72.64, "PBEsol": 72.64}}, "clean_face's_work_function_eV": {"r²SCAN": 4.07, "RPBE": 3.97, "PBEsol": 4.1}, "work_function_with_the_species_in_r²SCAN_eV": 3.16}, "lines": [{"line": "O 1s", "atom": "O1", "which_is": "O in EtOH, bonded to H and C, and to Al of the surface", "atoms_like_it_with_itself": 1, "bond_lengths_ang": {"H": [0.97], "C": [1.46], "surface Al": [2.02]}, "height_over_the_clean_face's_outermost_heavy_atom_ang": 2.3, "binding_energy_eV": {"r²SCAN": 534.15, "RPBE": 534.04, "PBEsol": 534.1}, "shifts": [{"from": "free EtOH's O bonded to H and C", "eV": {"r²SCAN": -0.55, "RPBE": -0.73, "PBEsol": -0.63}, "initial-state_part_in_r²SCAN_eV": 2.67, "final-state_part_in_r²SCAN_eV": -3.22}], "in_r²SCAN": {"bader_charge_without_and_with_the_hole_e": [-1.33, null], "species'_gain_of_bader_electrons_with_the_hole": 0.52, "correction_for_the_hole's_images_already_included_eV": -0.02}}, {"line": "C 1s", "atom": "C2", "which_is": "C in EtOH, bonded to 2 H, O and C", "atoms_like_it_with_itself": 1, "bond_lengths_ang": {"H": [1.09, 1.09], "O": [1.46], "C": [1.51]}, "height_over_the_clean_face's_outermost_heavy_atom_ang": 3.3, "doubt": "With a hole in every cell the work function is under 2 eV, so the species probably draws too many electrons. In one such test, putting the holes twice as far apart cut those by 30%, and the line by 0.11 eV.", "binding_energy_eV": {"r²SCAN": 287.41, "RPBE": 287.25, "PBEsol": 287.25}, "shifts": [{"from": "free EtOH's C bonded to 2 H, O and C", "eV": {"r²SCAN": -0.86, "RPBE": -1.04, "PBEsol": -1.01}, "initial-state_part_in_r²SCAN_eV": 1.63, "final-state_part_in_r²SCAN_eV": -2.49}], "in_r²SCAN": {"bader_charge_without_and_with_the_hole_e": [0.43, -0.67], "species'_gain_of_bader_electrons_with_the_hole": 0.52, "correction_for_the_hole's_images_already_included_eV": -0.06}}, {"line": "C 1s", "atom": "C3", "which_is": "C in EtOH, bonded to 3 H and C", "atoms_like_it_with_itself": 1, "bond_lengths_ang": {"H": [1.09, 1.09, 1.09], "C": [1.51]}, "height_over_the_clean_face's_outermost_heavy_atom_ang": 3.8, "doubt": "With a hole in every cell the work function is under 2 eV, so the species probably draws too many electrons. In one such test, putting the holes twice as far apart cut those by 30%, and the line by 0.11 eV.", "binding_energy_eV": {"r²SCAN": 286.1, "RPBE": 286.01, "PBEsol": 285.98}, "shifts": [{"from": "free EtOH's C bonded to 3 H and C", "eV": {"r²SCAN": -0.57, "RPBE": -0.74, "PBEsol": -0.69}, "initial-state_part_in_r²SCAN_eV": 1.39, "final-state_part_in_r²SCAN_eV": -1.96}], "in_r²SCAN": {"bader_charge_without_and_with_the_hole_e": [-0.02, -1.14], "species'_gain_of_bader_electrons_with_the_hole": 0.44, "correction_for_the_hole's_images_already_included_eV": -0.09}}, {"line": "Al 2p3/2", "atom": "Al4", "which_is": "surface Al bonded to 9 Al, and to O of the species", "atoms_like_it_with_itself": 1, "bond_lengths_ang": {"Al": "2.82 to 3.02", "species O": [2.02]}, "height_over_the_clean_face's_outermost_heavy_atom_ang": 0.3, "binding_energy_eV": {"r²SCAN": 73.21, "RPBE": 73.21, "PBEsol": 73.19}, "shifts": [{"from": "the substrate's own line", "eV": {"r²SCAN": 0.56, "RPBE": 0.57, "PBEsol": 0.55}, "initial-state_part_in_r²SCAN_eV": 0.55, "final-state_part_in_r²SCAN_eV": 0.01}], "in_r²SCAN": {"bader_charge_without_and_with_the_hole_e": [0.54, -0.7], "correction_for_the_hole's_images_already_included_eV": 0.0}}], "agreement_of_the_functionals": {"shifts_whose_sign_they_agree_on": 4, "shifts_whose_sign_they_disagree_on": 0, "their_mean_span": "0.14 eV, or 22% of the shifts' mean size"}, "clean_face's_top_atoms'_binding_energies_in_r²SCAN_eV": ["Al bonded to 9 Al, 0.0 Å deep: 72.58", "Al bonded to 12 Al, 2.3 Å deep: 72.63"], "structure": {"about": "In Å, with z along the outward normal. The atoms with lines are numbered, and the rest of the species and the slab's nearest atoms follow.", "cell_ang": [[11.281, 0.0, 0.0], [-5.641, 9.77, 0.0], [0.0, 0.0, 22.0]], "atoms": ["O1 0.00 0.00 0.00", "C2 -0.99 0.27 1.04", "C3 -1.62 -1.00 1.55", "Al4 -0.15 0.05 -2.02", "H -0.88 -1.67 1.98", "H -2.14 -1.52 0.74", "H -2.35 -0.75 2.32", "H -1.71 0.93 0.56", "H -0.48 0.83 1.83", "H 0.63 -0.68 0.28", "Al -1.54 2.49 -2.27", "Al -2.96 0.03 -2.28", "Al 1.28 2.49 -2.29", "Al 2.69 0.04 -2.26", "Al -1.55 -2.41 -2.30", "Al 1.28 -2.41 -2.25", "Al -1.53 0.85 -4.57", "Al -0.12 -1.57 -4.57", "Al 1.27 0.84 -4.57"]}, "run_times": ["the ground state of a slab in VASP, in PBEsol and then RPBE and then r²SCAN (73 atoms): 316 s on 16 vCPUs (AMD EPYC).", "a core hole of a slab in VASP, in PBEsol and then RPBE and then r²SCAN, 4 runs (73 atoms): 343 to 470 s each on 16 vCPUs (AMD EPYC, Intel Xeon)."]}